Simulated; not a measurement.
{"formula": "C30H32N2", "space_group": "P-1", "property": "Bader charges", "method": {"name": "r²SCAN+rVV10, with Bader's analysis of the density", "program": "our DFT code", "known_error": "In our tests on over 100 crystals, our DFT code's and VASP's mean charges of an element differed by 0.01 e in the median, and by about 0.3 e at most, in perchlorates, where our DFT code's match a calculation with all the electrons."}, "notes": ["Sites are numbered by element in the order of the structure's list, and are given only where an element's atoms differ by 0.05 e or more.", "A Bader charge is not an oxidation state: in a salt it's usually smaller, and in an alloy it also counts how the atoms share the space.", "Our own script averages the atoms' charges, and gives any maximum of the density on a bond between two like atoms of a non-metal or metalloid to those atoms.", "The remaining notes are on the crystal's structure and ground state.", "In a crystal of molecules, the gap in r²SCAN+rVV10 was typically 35 to 45% narrower than by G₀W₀ in our tests."], "structure": {"cell": {"a": 5.576, "b": 9.653, "c": 10.861, "alpha": 100.24, "beta": 100.88, "gamma": 90.48}, "sites": [["C", "2i", 0.0457, 0.3622, 0.2964], ["C", "2i", 0.0523, 0.4664, 0.2235], ["C", "2i", 0.1222, 0.4313, 0.7783], ["C", "2i", 0.1314, 0.997, 0.5349], ["C", "2i", 0.1353, 0.6412, 0.6311], ["C", "2i", 0.138, 0.7505, 0.5485], ["C", "2i", 0.2563, 0.062, 0.8917], ["C", "2i", 0.2894, 0.172, 0.9956], ["C", "2i", 0.3053, 0.4351, 0.7077], ["C", "2i", 0.3113, 0.5397, 0.6353], ["C", "2i", 0.3446, 0.7491, 0.063], ["C", "2i", 0.4002, 0.9171, 0.7057], ["C", "2i", 0.4234, 0.0445, 0.8098], ["C", "2i", 0.3778, 0.8596, 0.167], ["C", "2i", 0.4897, 0.2667, 0.0188], ["H", "2i", -0.0321, 0.7383, 0.4783], ["H", "2i", 0.1183, 0.3496, 0.8347], ["H", "2i", 0.1022, -0.013, 0.874], ["H", "2i", 0.1818, 0.2823, 0.298], ["H", "2i", 0.1592, 0.1836, 0.059], ["H", "2i", 0.1946, 0.4683, 0.168], ["H", "2i", 0.1938, 0.0997, 0.5934], ["H", "2i", 0.2509, 0.9739, 0.464], ["H", "2i", 0.1889, 0.6753, 0.0449], ["H", "2i", 0.2874, 0.73, 0.494], ["H", "2i", 0.246, 0.8729, 0.2298], ["H", "2i", 0.4442, 0.3572, 0.7103], ["H", "2i", 0.4567, 0.5441, 0.5824], ["H", "2i", 0.4289, 0.8246, 0.7513], ["H", "2i", 0.5184, 0.3524, 0.1002], ["H", "2i", 0.4522, 0.0788, 0.3488], ["N", "2i", 0.1606, 0.8948, 0.6206]], "relaxed_in": "r²SCAN+rVV10", "starting_structure": "a measured one from the Crystallography Open Database"}, "values": {"mean_charges_e": {"C": 0.04, "H": 0.03, "N": -1.05}, "charges_of_unlike_sites_e": {"C1": -0.05, "C2": -0.05, "C3": -0.05, "C4": 0.35, "C5": -0.01, "C6": 0.35, "C7": -0.04, "C8": -0.05, "C9": -0.06, "C10": -0.05, "C11": -0.04, "C12": 0.34, "C13": -0.02, "C14": -0.06, "C15": -0.05, "H1": 0.04, "H2": 0.06, "H3": 0.05, "H4": 0.05, "H5": 0.04, "H6": 0.04, "H7": 0.02, "H8": -0.01, "H9": 0.04, "H10": -0.01, "H11": 0.04, "H12": 0.05, "H13": 0.04, "H14": 0.04, "H15": 0.05, "H16": -0.01}, "mean_basin_volumes_Å3": {"C": 10.4, "H": 6.9, "N": 11.7}}, "ground_state": {"method": "r²SCAN+rVV10", "program": "our DFT code", "energy_above_hull_meV_per_atom": 152, "magnetic_order": "none"}, "notes_on_the_results": {"notes": ["The remaining notes are on the crystal's structure and ground state.", "Its volume ends 8% smaller than in the measured structure from which it began. The calculation leaves out thermal and zero-point expansion."]}, "run_times": {"this_property": ["Our DFT code, r²SCAN+rVV10 single point with Bader charges (64 atoms, 72 k-points): 38 s on 16 vCPUs (Intel Xeon)."]}}